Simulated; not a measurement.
{"formula": "CaMg5Ni2", "space_group": "Immm", "property": "plasma frequency and Fermi velocity", "method": {"name": "r²SCAN", "program": "The DFT code and BoltzTraP2 26.3.1", "known_error": "In our tests on 28 metals, its plasma frequencies missed the measured ones by 13% in the median and were mostly too high, most of all in the magnets Fe and FeSn, at 1.7 and 2.6 times the measured."}, "notes": ["BoltzTraP2 interpolated the bands from 578 irreducible k-points. The sums over the Fermi surface are at 300 K, without spin–orbit coupling. The plasma frequency is Drude's, unscreened. All electrons are taken to have one mean free path λ, which isn't calculated. Correlations that make electrons heavier are left out."], "values": {"plasma_frequency_eV": 5.08, "rms_fermi_velocity_1e5_m_per_s": 5.95, "resistivity_times_mean_free_path_1e-16_ohm_m2": 12.5, "lowest_plasma_frequency_eV": 4.81, "highest_plasma_frequency_eV": 5.23, "resistivity_times_mean_free_path_along_best_axis_1e-16_ohm_m2": 11.7, "resistivity_times_mean_free_path_along_worst_axis_1e-16_ohm_m2": 13.7}, "structure": {"cell": {"a": 4.207, "b": 7.976, "c": 9.855}, "sites": [["Ca", "2a", 0, 0, 0], ["Mg", "2d", 0.5, 0, 0.5], ["Mg", "8l", 0, 0.1845, 0.3333], ["Ni", "4j", 0.5, 0, 0.2433]], "relaxed_in": "r²SCAN", "starting_structure": "a calculated one from the Alexandria database"}, "ground_state": {"method": "r²SCAN", "program": "dft", "energy_above_hull_meV_per_atom": 96, "magnetic_order": "none"}, "notes_on_the_results": {"notes": ["The plasma frequency is 5.23 eV along a, 5.18 along b and 4.81 along c, with a root mean square of 5.08. On their own k-mesh, these sums have 0.58 states per eV and atom at the Fermi level.", "The resistivity times λ is 11.7 × 10⁻¹⁶ Ω m² along a, 12.3 along b and 13.7 along c, with a harmonic mean of 12.5."]}, "run_times": {"this_property": ["r²SCAN single point with band energies (8 atoms, 288 k-points, bands at 98 k-points): 19 s on 4 vCPUs (AMD EPYC).", "r²SCAN single point with band energies, 4 runs (8 atoms, 288 k-points): from 9 s (bands at 578 k-points) to 14 s (bands at 283 k-points) on 16 vCPUs (AMD EPYC), summing to 45 s.", "BoltzTraP2, band interpolation and Boltzmann transport, 3 runs (8 atoms, 6 bands): from 7 s (283 irreducible k-points) to 8 s (98 irreducible k-points) on 4 vCPUs (AMD EPYC), summing to 22 s.", "Together these used 15 vCPU-minutes."]}}